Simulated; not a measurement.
{"material": "amorphous Si₇₈C₂₂ at 2.515 g/cm³", "family": "covalent amorphous films", "design": {"base": "Si", "second": "C", "second_percent": 22, "third": null, "third_percent": 0, "fourth": null, "fourth_percent": 0, "packing": 104}, "nominal_atomic_percent": {"C": 22.0, "Si": 78.0}, "method": "One cell of this glass, which learned potentials quenched from the melt and DFT then relaxed. One cell's values scatter about the glass's. Springs hindered gas molecules from forming while it was hot, and where there is Si they also hinder any O from bonding to C or H. The density is an input. So fast a quench leaves far more dangling bonds than a real film has, and the composition may really crystallise or unmix. VASP then calculated the cells in r²SCAN+rVV10 at one k-point, without spin. A learned potential proposes how the ions follow a strain or a field, and directions in which it slides are pinned. That can leave one cell's modulus a fifth too high. The moduli are Voigt's averages, an upper bound. Neighbours are counted within 0.4 Å of the sum of their covalent radii but not across four-membered rings, and their means are over the atoms other than hydrogen. The mean bond length averages each kind of bond's median, and leaves out bonds to hydrogen. The formation energy is from the elements' crystals and molecules, with no correction. The electrons' responses are plain r²SCAN's. The spectrum is of independent electrons on a finer mesh, with the empty bands raised by HSE06's shift. The index is at 633 nm, from ε∞ in a finite field, with that spectrum's dispersion.", "check_against_measurements": {"summary": "Against measurements on deposited films, at their measured densities, this method's mean error, and its root-mean-square error in a change, were: Young's modulus 15% high and 31% (9 cases, and 4 with no value); index 31% high and 76% (10 cases, and 7 with no value); dielectric constant κ 4% low and 23% (13 cases, and 1 with no value). Over amorphous materials of all sorts, they were 1% high and 2% for 50 bond lengths, and 1% high and 13% for 53 coordination numbers. The index did no better than predicting no change. No formation energy or thermal conductivity was compared.", "properties": {"Young's modulus": {"bar": "missed, with an error in a change of 31%, against a bar of 22% and 143% for predicting no change", "least_change_taken_as_resolved": "37%"}, "dielectric constant κ": {"bar": "missed, with an error in a change of 23%, against a bar of 15% and 40% for predicting no change", "least_change_taken_as_resolved": "27%"}, "mean bond length": {"bar": "missed, with an error in a change of 2.7% among films, against a bar of 2% and 22% for predicting no change", "least_change_taken_as_resolved": "4%"}, "mean coordination number": {"bar": "missed, with an error in a change of 13% (15% among films), against a bar of 10% and 69% for predicting no change", "least_change_taken_as_resolved": "17%"}}, "failed": {"refractive index": "an error in a change of 76%, against a bar of 3.5% and 18% for predicting no change"}}, "atoms_in_the_cell": {"C": 22, "Si": 78}, "density_g_per_cm3": 2.515, "youngs_modulus_gpa": 151.738, "mean_coordination": 3.92, "mean_bond_length_angstrom": 2.154, "formation_energy_ev_per_atom": 0.231, "pressure_gpa": -1.453, "bulk_modulus_gpa": 90.573, "shear_modulus_gpa": 62.148, "hse06_gap_between_levels_at_gamma_ev": 0.45, "failures": ["It gave no response to a field. Its gap in r²SCAN is under 0.25 eV, which is too narrow for a finite field."], "structure_from_the_learned_potential": {"cubic_cell_side_angstrom": 11.747, "positions_angstrom": {"C": [[3.294, 10.452, 1.111], [1.844, 11.314, 3.762], [6.285, 11.452, 1.148], [8.23, 10.703, 9.029], [3.535, 1.206, 5.845], [3.019, 9.736, 6.296], [0.937, 0.851, 1.011], [2.438, 2.51, 3.127], [1.172, 8.315, 3.88], [2.737, 7.474, 1.555], [3.212, 8.379, 10.418], [5.784, 11.178, 7.357], [5.373, 10.022, 10.392], [4.129, 9.063, 3.785], [0.239, 9.787, 1.391], [8.071, 9.081, 11.538], [2.713, 11.691, 10.218], [5.968, 1.085, 10.121], [1.76, 3.624, 11.743], [4.694, 0.594, 3.172], [3.886, 1.7, 0.503], [5.641, 8.418, 1.262]], "Si": [[3.759, 3.873, 3.024], [5.903, 9.65, 4.212], [3.511, 10.17, 10.98], [2.19, 1.819, 7.057], [10.212, 3.996, 7.201], [7.482, 5.24, 0.255], [6.931, 2.23, 8.984], [6.29, 9.468, 6.62], [0.815, 4.764, 1.101], [10.198, 8.02, 8.188], [0.973, 0.447, 10.905], [3.926, 11.356, 6.848], [3.345, 6.954, 11.639], [9.21, 1.985, 9.578], [0.766, 2.666, 4.016], [5.621, 3.934, 4.51], [11.398, 6.64, 0.466], [2.218, 11.637, 8.435], [11.127, 8.551, 4.388], [0.258, 0.403, 4.531], [1.337, 5.66, 6.434], [10.403, 9.768, 2.504], [9.241, 0.837, 11.558], [7.818, 4.467, 6.498], [1.949, 6.7, 4.464], [8.996, 0.349, 7.919], [4.181, 7.395, 4.687], [7.624, 3.254, 3.474], [1.571, 11.031, 1.853], [4.693, 3.358, 0.954], [6.381, 9.813, 0.25], [6.961, 3.179, 1.18], [10.453, 3.914, 9.506], [4.99, 2.382, 6.293], [6.295, 11.181, 9.232], [9.848, 6.607, 4.829], [7.524, 7.722, 10.218], [7.762, 6.727, 5.911], [6.882, 0.906, 6.686], [2.481, 5.778, 2.458], [0.974, 8.11, 1.922], [10.019, 0.172, 3.314], [11.557, 7.945, 10.18], [11.086, 3.526, 2.416], [11.173, 11.734, 6.792], [10.857, 1.378, 1.469], [0.944, 2.904, 10.189], [9.129, 10.418, 10.725], [10.844, 6.187, 6.875], [1.902, 7.951, 9.186], [6.606, 4.469, 8.535], [6.779, 8.064, 2.734], [5.742, 6.929, 0.087], [4.947, 8.369, 9.58], [3.055, 2.9, 8.897], [3.334, 4.662, 11.264], [4.266, 4.865, 9.043], [6.35, 11.695, 3.084], [0.639, 3.419, 6.212], [3.952, 8.856, 1.956], [8.014, 1.058, 4.316], [4.031, 1.354, 10.417], [8.714, 8.489, 1.5], [4.195, 8.299, 6.881], [3.19, 0.966, 4.012], [9.399, 4.881, 3.273], [6.956, 1.086, 0.071], [1.586, 9.614, 7.511], [2.214, 2.191, 1.204], [11.186, 9.447, 6.6], [2.483, 9.668, 4.458], [9.27, 6.25, 1.36], [3.007, 6.426, 7.857], [8.333, 5.437, 9.876], [8.017, 8.971, 8.231], [6.159, 6.272, 4.257], [11.499, 10.057, 11.239], [4.462, 0.183, 1.44]]}}, "structure_relaxed_by_dft": {"cubic_cell_side_angstrom": 11.747, "positions_angstrom": {"C": [[3.309, 10.541, 1.187], [1.763, 11.258, 3.74], [6.273, 11.482, 1.2], [8.221, 10.705, 9.066], [3.508, 1.161, 5.77], [2.982, 9.691, 6.278], [0.912, 0.871, 1.008], [2.419, 2.481, 3.138], [1.145, 8.302, 3.863], [2.739, 7.488, 1.576], [3.169, 8.441, 10.474], [5.767, 11.198, 7.357], [5.36, 10.025, 10.418], [4.117, 9.08, 3.783], [0.225, 9.782, 1.359], [8.089, 9.12, 11.581], [2.713, 11.738, 10.225], [5.958, 1.109, 10.12], [1.773, 3.638, 11.744], [4.781, 0.737, 3.373], [3.9, 1.735, 0.576], [5.628, 8.454, 1.261]], "Si": [[3.746, 3.867, 3.138], [5.92, 9.591, 4.246], [3.516, 10.226, 11.026], [2.32, 1.886, 7.063], [10.106, 3.911, 7.089], [7.474, 5.269, 0.276], [6.897, 2.23, 8.889], [6.261, 9.449, 6.669], [0.851, 4.777, 1.131], [10.126, 7.934, 8.213], [0.967, 0.464, 10.893], [3.911, 11.331, 6.834], [3.345, 6.992, 11.659], [9.173, 1.95, 9.533], [0.764, 2.668, 4.06], [5.883, 3.99, 4.656], [11.399, 6.621, 0.476], [2.227, 11.683, 8.414], [11.104, 8.521, 4.392], [0.232, 0.392, 4.573], [1.294, 5.68, 6.5], [10.401, 9.771, 2.512], [9.214, 0.86, 11.565], [7.525, 4.529, 6.464], [1.902, 6.696, 4.5], [9.055, 0.282, 7.921], [4.166, 7.372, 4.633], [7.708, 3.226, 3.4], [1.533, 11.04, 1.842], [4.694, 3.403, 1.061], [6.376, 9.842, 0.259], [6.957, 3.199, 1.166], [10.384, 3.887, 9.434], [5.139, 1.742, 4.986], [6.28, 11.184, 9.253], [9.817, 6.607, 4.828], [7.552, 7.747, 10.29], [7.71, 6.798, 5.864], [6.917, 0.894, 6.666], [2.494, 5.783, 2.528], [0.971, 8.114, 1.913], [10.04, 0.175, 3.297], [11.536, 7.915, 10.18], [11.117, 3.549, 2.441], [11.184, 11.607, 6.82], [10.834, 1.418, 1.463], [0.927, 2.936, 10.186], [9.141, 10.45, 10.758], [10.763, 6.116, 6.881], [1.886, 7.983, 9.219], [6.614, 4.513, 8.625], [6.785, 8.082, 2.706], [5.766, 6.96, 0.084], [4.947, 8.321, 9.636], [3.042, 2.964, 8.945], [3.361, 4.693, 11.325], [4.29, 4.935, 9.097], [6.42, 11.581, 3.124], [0.657, 3.417, 6.258], [3.946, 8.897, 1.967], [8.073, 1.044, 4.272], [4.034, 1.395, 10.468], [8.723, 8.501, 1.525], [4.209, 8.236, 6.802], [3.03, 0.872, 3.982], [9.437, 4.886, 3.286], [6.953, 1.126, 0.086], [1.567, 9.618, 7.523], [2.197, 2.199, 1.216], [11.16, 9.323, 6.619], [2.451, 9.634, 4.451], [9.276, 6.264, 1.387], [3.005, 6.463, 7.881], [8.397, 5.452, 9.926], [7.985, 8.966, 8.274], [6.18, 6.337, 4.135], [11.481, 10.049, 11.203], [4.496, 0.271, 1.546]]}}, "run_times": ["melt and quenches on learned NEPs in LAMMPS, and an anneal on PET-MAD-S 1.6, 6 runs (100 atoms): 2,219 to 3,463 s each on 4 vCPUs (AMD EPYC, Intel Xeon).", "r²SCAN+rVV10 relaxation in VASP, 6 runs (100 atoms): 310 to 1,520 s each on 16 vCPUs (AMD EPYC, Intel Xeon).", "r²SCAN response to a field in VASP, 3 runs (100 atoms): 1,692 to 3,206 s each on 16 vCPUs (AMD EPYC, Intel Xeon).", "r²SCAN+rVV10 force constants in VASP, 3 runs (100 atoms): 451 to 570 s each on 16 vCPUs (AMD EPYC, Intel Xeon).", "r²SCAN+rVV10 elastic constants in VASP, 6 runs (100 atoms): 577 to 950 s each on 16 vCPUs (AMD EPYC, Intel Xeon).", "HSE06 levels in VASP, 4 runs (100 atoms): 81 to 150 s each on 16 vCPUs (AMD EPYC, Intel Xeon).", "r²SCAN optical spectrum in VASP, 4 runs (100 atoms): 254 to 806 s each on 16 vCPUs (AMD EPYC).", "r²SCAN response to a field in VASP, with no result: 35 s on 16 vCPUs (Intel Xeon)."]}